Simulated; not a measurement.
{"formula": "RbNbWO6", "space_group": "Imma", "property": "band gap", "method": {"name": "HSE06, without phonons or spin–orbit coupling, but for the values that name the coupling", "program": "dft"}, "notes": ["HSE06's band edges were sought on its k-mesh, at points where the ground state's bands lie at or near their edges, and where its own levels pointed to a narrower gap. So a place that symmetry doesn't fix is usually taken from those bands, and is only rough.", "The change that spin–orbit coupling makes to the gap is from HSE06 made self-consistent with it.", "Coordinates of k are in the reciprocal axes of the conventional cell."], "caution": "The crystal's structure or ground state is in some doubt; see the notes after the results.", "structure": {"cell": {"a": 7.293, "b": 7.354, "c": 10.388}, "sites": [["Rb", "4e", 0, 0.25, 0.6334], ["Nb", "4a", 0, 0, 0], ["W", "4c", 0.25, 0.25, 0.25], ["O", "4e", 0, 0.25, 0.3079], ["O", "4e", 0, 0.25, 0.9356], ["O", "16j", 0.1905, 0.0676, 0.1276]], "relaxed_in": "r²SCAN", "starting_structure": "a calculated one from the Materials Project"}, "values": {"band_gap_eV": 4.09, "gap_type": "indirect", "valence_top_at": "near k = (0, 0.67, 0)", "conduction_bottom_at": "Γ", "least_direct_gap_eV": 4.35, "least_direct_gap_at": "near k = (0.22, 0, 1)", "band_gap_with_spin_orbit_eV": 3.97, "least_direct_gap_with_spin_orbit_eV": 4.26}, "ground_state": {"method": "r²SCAN", "program": "dft", "energy_above_hull_meV_per_atom": 13, "band_gap_eV": 3.14, "band_gap_with_spin_orbit_eV": 3.02, "magnetic_order": "none"}, "notes_on_the_results": {"notes": ["The remaining notes are on the crystal's structure and ground state.", "The crystal lies 13 meV per atom above another structure of this formula, one from our own calculations in space group Cc."], "on_the_method": {"known_error": "In our tests on 35 oxides of early transition metals to which it gave over 4 eV, HSE06's gap was always wider than the measured one, mostly an edge of absorption, by 1.0 eV on average."}}, "run_times": {"this_property": ["HSE06 single point with band energies, 3 runs (18 atoms): from 9 s (3×3×3 k-mesh, bands at 1 k-point) to 20 s (3×3×3 k-mesh, bands at 8 k-points) on 16 vCPUs (AMD EPYC), summing to 44 s.", "HSE06+SOC single point with band energies (18 atoms, 16 k-points, bands at 2 k-points): 82 s on 16 vCPUs (AMD EPYC).", "Together these used 34 vCPU-minutes."]}}